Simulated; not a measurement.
{"formula": "Sr2CrRuO6", "space_group": "C2/m", "property": "magnetocrystalline anisotropy and orbital moments", "method": {"name": "r²SCAN with spin–orbit coupling, in the projected form, by second variation, without the spins' canting", "program": "dft", "known_error": "On insulators with first-row d³ or high-spin d⁵ ions in our tests, it missed the measured anisotropy by up to 0.35 meV per magnetic atom. On eight of those in the DFT code, second variation missed by up to 0.13 meV, which was half of that crystal's measured value, and gave the wrong sign for one with a tiny anisotropy. r²SCAN has no unique form for spins that can tilt. On 60 random magnets with small cells, in the DFT code but with older PAW data and coarser k-meshes, the spin–orbit part in its multicollinear form, which we trust less, differed from the projected form's by a median of 21%, and had the other sign for 6."}, "notes": ["In the calculated order, spins are opposed in all of the Cr–Ru pairs at 3.89 Å and in none of the Cr–Cr pairs at 5.50 Å. The real crystal's pattern can be another.", "With 4d and 5d ions we have set three insulators against measurements, whose sizes are uncertain by a factor of two or three. For SrRu₂O₆ and NaOsO₃ r²SCAN gave the measured easy axis, but a smaller size, by up to about five times, or fifteen with canting left out. For (NH₄)₂ReF₆, with rubidium standing in for its ammonium, it gave about twice the size that a powder's susceptibility suggests, and the other sign.", "The anisotropy is for 0 K, and includes the dipolar energy. We haven't tested the orbital moments against measurements.", "An element's sites are numbered as they come in the structure.", "The remaining notes are on the crystal's structure and ground state.", "r²SCAN+U can choose the wrong magnetic order, or give one to a crystal that really has none."], "caution": "Some of these results are doubtful; see the notes after them.", "structure": {"cell": {"a": 9.524, "b": 5.493, "c": 5.521, "beta": 125.42}, "sites": [["Sr", "4i", 0.2501, 0, 0.7492], ["Cr", "2a", 0, 0, 0], ["Ru", "2d", 0, 0.5, 0.5], ["O", "4i", 0.2508, 0, 0.2142], ["O", "8j", 0.0188, 0.2507, 0.2698]], "relaxed_in": "r²SCAN+U (U = 1 eV on Cr)", "starting_structure": "a calculated one from the Alexandria database"}, "values": {"anisotropy_constant_MJ_per_m3": 0.094, "anisotropy_energy_meV_per_magnetic_atom": 0.035, "easy_axis": "b", "hard_axis": "[0.04 0 1]", "direction_is_clear_of_the_known_error": false, "orbital_moments_μB": {"spins along b": {"Cr": -0.026, "Ru": -0.015, "O1": 0.006, "O2": 0.002}, "spins along [1 0 0.91]": {"Cr": -0.026, "Ru": -0.014, "O1": -0.001, "O2": 0.005}}}, "ground_state": {"method": "r²SCAN+U", "program": "dft", "energy_above_hull_meV_per_atom": 0, "magnetic_order": "ferrimagnetic"}, "notes_on_the_results": {"notes": ["Spin–orbit coupling is added to the collinear state by second variation. In r²SCAN the spin moments within atomic spheres are Cr 2.18, Ru −1.42, O1 −0.11, O2 −0.10 μB. This calculation leaves out the U, so its moments and gap differ from the ground state's. The magnetic atoms are taken to be those of Cr and Ru. Without spin–orbit coupling, and on a rough k-mesh, the gap is about 0.9 eV.", "The easiest direction comes out as b. Spins along [1 0 0.91] cost 0.0345 meV per magnetic atom more, and along [0.04 0 1], the hardest, 0.0431. The barrier between the first two is K = 0.094 MJ/m³, to within about 0.004 from the k-points and their smearing. K is less than semilocal functionals usually miss by in an insulator, so which direction is easier isn't settled.", "In meV per magnetic atom, the energy along [1 0 0.91] less that along b is made of +0.0344 from spin–orbit coupling in second variation and +0.0002 from the dipolar fields between the atoms (without a sample's shape). Half the change in each element's spin–orbit energy is Sr −0.0018, Cr +0.0045, Ru +0.0316, O −0.0001. That splits what two elements cause together equally between them, and would add up to the first part if second order were exact.", "Orbital moments are means over a site's atoms, projected on orthogonalised (Löwdin) atomic orbitals, in second variation, and positive where parallel to the atom's spin.", "The dipolar part is summed over the spin density of the run without spin–orbit coupling. It leaves out each atom's field on itself, taking an atom to be all the points that lie nearest to it. With touching spheres as the atoms, it would be +0.0004 meV per magnetic atom, in place of +0.0002.", "In its projected form, r²SCAN sees the spin density only along the direction that is being tested, so a tilt of the spins away from that direction has no exchange field. Symmetry lets the spins cant when they lie along some of these directions. The projected form leaves out the energy of that canting, which can exceed the whole anisotropy, and reverse its sign. Second variation in the multicollinear form, which includes canting but can also give an ion a false anisotropy, above all one of spin ½, would make the whole energy along [1 0 0.91] less that along b +0.0154 meV per magnetic atom, in place of +0.0345.", "The finest k-mesh has 1,000 points, with a smearing of 0.05 eV. The directions are compared by their free energies at that smearing. The PAW data and the cutoff, of 594 eV, are the defaults of the DFT code.", "The remaining notes are on the crystal's structure and ground state.", "The crystal has moments on Ru, which has no U, and in our tests on such compounds the gap in r²SCAN+U was typically a third of HSE06's.", "The ground state leaves out spin–orbit coupling, which is strong on Ru, and can change or remove the moments, and with them the order and any gap."]}, "run_times": {"this_property": ["r²SCAN single point, 2 runs (10 atoms, spin-polarised): 15 s (5×5×5 k-mesh) and 16 s (75 k-points) on 4 vCPUs (Intel Xeon).", "NumPy and SciPy, dipolar sum over the spin density: 5 s on 4 vCPUs (Intel Xeon).", "r²SCAN single point with force-theorem magnetic anisotropy, continued from the converged state, 2 runs (10 atoms, 5×5×5 k-mesh, 10×10×10 k-mesh for the non-self-consistent bands, spin-polarised): 2.6 to 2.8 min each on 4 vCPUs (Intel Xeon).", "Together these used 24 vCPU-minutes."]}}